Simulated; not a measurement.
{"reaction": "[Cu(C₃H₂O₄)(H₂O)₃] + e⁻ ⇌ [Cu(C₃H₂O₄)(H₂O)₂]⁻ + H₂O", "what": "Reduction of Cu(II) with 1 × malonate, at a net charge of 0, to Cu(I), with no proton", "ligand": {"name": "malonate", "as_a_neutral_molecule": "C₃H₄O₄", "SMILES_without_its_movable_protons,_and_with_its_donors_numbered": "[O-:1]C(=[O:2])CC([O-:3])=[O:4]"}, "about": "An equilibrium in water at 25 °C and infinite dilution, of the sort that decides what wet etches, cleans and polishes dissolve and keep in solution. A complex here has one central atom, and is given in its lowest form found, with whatever number of bound waters that has. Ions and ligands are crossed to fill series, so many of these species would really precipitate, polymerise or react further, or form too slowly to be seen, and none of that is considered.", "series": ["Reduction of M(II) with 1 × malonate, at a net charge of 0, to M(I), with no proton", "Reduction of Cu(II) with 1 × L, at a net charge of 0, to Cu(I), with no proton", "Reduction of Cu(II) with n × malonate, at a net charge of +2 − 2n, to Cu(I), with no proton", "Reduction of Cu(II) with 1 × malonate, at a net charge of q, to Cu(I), with no proton"], "method": {"solvent": "There are two models of the water, both inside a continuum. The fuller one gives each solute 12 explicit outer waters, beyond any that are bound to its centre. The other has no outer waters. The continuum has no hydrogen bonds, and hydrates small or highly charged ions too weakly, so without outer waters a reaction that neutralises charge is often too favourable by many powers of ten.", "structures": "The learned potential OrbMol-v2, with a cheap continuum and corrections from DFT, searched the number of bound waters, the donors, the protons' places, the shape and the conformation. The lowest forms were then relaxed in B3LYP-D4 by PySCF, in C-PCM water with SMD's radii, with def2-SVP on H to F, def2-TZVP on heavier atoms (less the main groups' f functions), and diffuse functions on N, chalcogens and halogens. They were ranked by their free energy in ωB97M-V, the main method, less 8 kJ/mol for each bound water, which is our estimate of its gain from outer waters. The lowest was given outer waters, as were any close second and any likely form with one or two more bound waters, which may last only among outer ones. The lowest of those was then taken, by that method and the potential's vibrations, or by DFT's own where those were in doubt. It's used in every method. The model with no outer waters uses the form from which that cluster was begun, which needn't be its own lowest. Except under its clusters, a species is described below as it is with no outer waters.", "outer_waters": "The learned potential searched about 250 arrangements of the outer waters on that form, and B3LYP-D4 relaxed the whole of the likeliest cluster in which the solute keeps its protons and ligands. Its vibrations are from one-sided differences of DFT's forces, less the potential's estimate of their anharmonic error. A solute X has the chemical potential of X(H₂O)₁₂, less that of (H₂O)₁₂ at a twelfth of the liquid's concentration. One minimum so stands for the liquid's many arrangements. Bound waters may come off as it relaxes, which leaves more than 12 outer ones, and those further ones are subtracted at water's own chemical potential. The solute's conformation isn't searched again among the waters, so it may keep an inner hydrogen bond that they would really open. A free ligand, or an ion with only water's ligands, usually has the mean of two or three independent searches. Any CCSD(T) value with outer waters is ωB97M-V's, plus what CCSD(T) changes in the reaction without them, in which each proton is for this counted as H₃O⁺ less H₂O. There is none if a species has another form among the waters.", "free_energies": "All methods share the terms for nuclear motion: a rigid rotor with B3LYP-D4's unscaled harmonic vibrations, from differences of its forces, with Grimme's free-rotor entropy for modes under about 100 cm⁻¹. Small imaginary wavenumbers, which waters' nearly free turns often give, count as real. The terms include the spin's multiplicity and the symmetry number, which for a complex and its clusters is that of its donors on the nearest ideal polyhedron, halved if it's chiral and its ligand isn't. A linear complex has the whole molecule's, if that is larger. Other forms, conformers and orbital degeneracy aren't counted. Solutes are at 1 mol/L, and water is the pure liquid.", "energies": "Final energies are single points by PySCF, in the def2-TZVPD basis with density fitting, in SMD's continuum of water at 25 °C, with SMD18's radii for Br and I and at least 2 Å for each metal. Elements past Kr have def2's scalar-relativistic core potentials, and there is no other relativity, no spin–orbit coupling and no counterpoise correction. The second continuum is C-PCM, with 1.2 times the van der Waals radii (1.32 Å for H, and at least 2.4 Å for metals) and no surface tensions. The values in a vacuum are on the same structures. There most ions with two or more negative charges don't bind their last electrons, which only the basis holds in. Open shells are unrestricted. Several fillings of the centre's open shell were tried where its levels lie close.", "water": "With outer waters, a water molecule's chemical potential is the step from (H₂O)₁₂ to (H₂O)₁₃, by the means of about 16 searches of each. Without them, it's that of one molecule in the continuum, at 55.34 mol/L.", "protons": "With outer waters, the proton's chemical potential is calculated, as the step from (H₂O)₁₂ to H⁺(H₂O)₁₂. Without them it isn't calculated: its hydration free energy is −1112.5 kJ/mol, which Tissandier and colleagues derived from measurements (as given by Kelly, Cramer and Truhlar, J. Phys. Chem. B 111, 408).", "electrons": "The electron is at the standard hydrogen electrode, with H₂ gas at 1 bar calculated in the same method.", "properties": "Charges, spins and Wiberg's bond orders are of ωB97M-V's orbitals in SMD, in intrinsic atomic orbitals that are built on the free atoms' Hartree–Fock orbitals. The frontier levels are that calculation's too, where the lowest empty one is often a diffuse state, and the dipole is about the centre of mass.", "tests": "Of 464 species that were searched again with twice the starts, 13 came out over 14 kJ/mol lower with outer waters, which is 2.5 powers of ten in a constant, and 13 as much higher. The largest fall was 25 kJ/mol. Of 925 searches of outer waters on ions that had several, 1 ended over 25 kJ/mol above their middle one, or the lower of two. Such a stray is left out, but wouldn't be noticed in a complex with a ligand, which nearly always has only one. In 189 reactions with no outer waters, ωB97M-V/def2-QZVPPD was 2.9 kJ/mol from the main method on average (4.2% of their free energies' mean size). In 189 reactions with no outer waters, ωB97M-V by Psi4 was 0.9 kJ/mol from the main method on average (1.3% of their free energies' mean size).", "runs": "The runs below include those on rival forms, whose warnings needn't apply to the forms that are used."}, "results": [{"model": "with 12 outer waters", "equation": "[Cu(C₃H₂O₄)(H₂O)₃] + e⁻ ⇌ [Cu(C₃H₂O₄)(H₂O)₂]⁻ + H₂O", "known_error": "Against 76 potentials that were measured, or follow from measured constants, ωB97M-V's values with 12 outer waters were 0.20 V off on average (34% of their mean size), with a mean error of +0.12. The other methods' average misses were: PBE0-D3(BJ) 0.19, r²SCAN-D4 0.31, CCSD(T) 0.08 (on 12). Between like-charged cases that differ only in the ion or the ligand, the 104 changes were off by 35% of their measured mean size, and 96% of the 83 of 0.2 V or more had the right sign. Within one oxidation state, the 46 changes were off by 14% of their measured mean size, and 100% of the 35 of 0.2 V or more had the right sign. The check of ωB97M-V, whose marks were 0.3 V, 50% and 85%, was passed. For the 5 with this case's charges, the mean error was +0.05, with a standard deviation of 0.33. For the 12 with this ion, the mean error was −0.09, with a standard deviation of 0.09. Too few have this ligand to give an error for those.", "scatter": "Independent searches of one solute's outer waters scatter by about 6 kJ/mol, which here is a standard deviation of about 0.08 in the value.", "standard potential against the hydrogen electrode, in V": {"ωB97M-V": -0.12, "PBE0-D3(BJ)": -0.07, "r²SCAN-D4": -0.3}, "agreement": "The 3 methods agree in sign, and span 0.23, or 192% of ωB97M-V's value. They share the structures and the model of the water, whose errors aren't in that spread."}, {"model": "with no outer waters", "equation": "[Cu(C₃H₂O₄)(H₂O)₃] + e⁻ ⇌ [Cu(C₃H₂O₄)(H₂O)₂]⁻ + H₂O", "known_error": "Against 76 potentials that were measured, or follow from measured constants, ωB97M-V's values with no outer waters were 0.47 V off on average (83% of their mean size), with a mean error of +0.43. The other methods' average misses were: PBE0-D3(BJ) 0.36, r²SCAN-D4 0.27, LC-ωPBE-D3(BJ) 0.44, CCSD(T) 0.29 (on 12). Between like-charged cases that differ only in the ion or the ligand, the 104 changes were off by 29% of their measured mean size, and 99% of the 83 of 0.2 V or more had the right sign. Within one oxidation state, the 46 changes were off by 18% of their measured mean size, and 100% of the 35 of 0.2 V or more had the right sign. The check of ωB97M-V, whose marks were 0.3 V, 50% and 85%, was missed. For the 5 with this case's charges, the mean error was +0.32, with a standard deviation of 0.23. For the 12 with this ion, the mean error was +0.38, with a standard deviation of 0.18. Too few have this ligand to give an error for those.", "standard potential against the hydrogen electrode, in V": {"ωB97M-V": 0.07, "PBE0-D3(BJ)": -0.16, "r²SCAN-D4": -0.37, "LC-ωPBE-D3(BJ)": 0.04}, "agreement": "The 4 methods differ in sign, and span 0.44. They share the structures and the model of the water, whose errors aren't in that spread.", "in_another_continuum": {"ωB97M-V in C-PCM": 0.05}}], "free_energy's_parts_kJ_per_mol, with H₂ as the reductant": {"ωB97M-V energy in a vacuum": 1335.3, "ωB97M-V SMD solvation": -177.1, "the protons' cited hydration": -1112.5, "B3LYP-D4 nuclear motion, with spin and symmetry": -52.1, "total with no outer waters": -6.3, "ωB97M-V change to the model with outer waters": 18.1, "total with 12 outer waters": 11.8}, "species": [{"species": "[Cu(C₃H₂O₄)(H₂O)₃]", "spin": "doublet", "spins_tried": ["doublet"], "ωB97M-V_⟨S²⟩": 0.752, "coordination_number": 5, "shape": "square pyramidal", "opposite_each_other": ["H₂O and carboxyl O of C₃H₂O₄", "H₂O and carboxyl O of C₃H₂O₄"], "bonds_to_the_centre": [{"donor": "carboxyl O of C₃H₂O₄", "B3LYP-D4_lengths_Å": [1.936, 1.937], "ωB97M-V_bond_orders": [0.26, 0.26]}, {"donor": "H₂O", "B3LYP-D4_lengths_Å": [2.037, 2.042, 2.301], "ωB97M-V_bond_orders": [0.16, 0.15, 0.06]}], "ωB97M-V_charges_e": {"Cu": 1.43, "C₃H₂O₄": -1.65, "H₂O, on average": 0.07}, "ωB97M-V_spin_on_the_centre": 0.75, "most_positive_proton": {"on": "O", "ωB97M-V_charge_e": 0.441, "B3LYP-D4_bond_length_Å": 0.972}, "ωB97M-V_levels_eV": {"highest filled": -9.887, "lowest empty": -0.544}, "ωB97M-V_dipole_D": 20.93, "ωB97M-V_SMD_solvation_energy_kJ_per_mol": -243.0, "B3LYP-D4_zero_point_energy_kJ_per_mol": 336.3, "symmetry_number": 1, "searched": {"relaxations by the learned potential": 660, "constitutions ranked by DFT": 90, "forms that DFT began to relax": 14}, "other_forms": [{"form": "[Cu(C₃H₂O₄)(H₂O)₄]", "spin": "doublet", "shape": "octahedral", "donors": {"carboxyl O of C₃H₂O₄": 2, "H₂O": 4}, "free_energy_above_it_with_no_outer_waters_kJ_per_mol": {"ωB97M-V": 2.9, "PBE0-D3(BJ)": 5.9, "r²SCAN-D4": 3.5, "LC-ωPBE-D3(BJ)": 8.4}}, {"form": "[Cu(C₃H₂O₄)(H₂O)₂]", "spin": "doublet", "shape": "square planar", "donors": {"carboxyl O of C₃H₂O₄": 2, "H₂O": 2}, "free_energy_above_it_with_no_outer_waters_kJ_per_mol": {"ωB97M-V": 6.0, "PBE0-D3(BJ)": 2.7, "r²SCAN-D4": 5.5, "LC-ωPBE-D3(BJ)": 1.3}}], "B3LYP-D4_harmonic_wavenumbers_cm⁻¹": "38 43 74 85 94 100 123 141 148 166 169 180 208 239 241 331 342 360 371 417 434 455 484 492 573 633 650 663 725 822 950 972 973 1168 1295 1333 1404 1418 1582 1582 1583 1615 1639 3053 3163 3738 3740 3763 3810 3813 3839", "B3LYP-D4_atoms_Å": "Cu 0.000 0.000 0.000; O 1.217 1.370 -0.628; C 0.922 2.624 -0.703; O 1.749 3.475 -1.062; C -0.507 3.051 -0.379; C -1.101 2.488 0.908; O -0.991 1.221 1.129; O -1.700 3.242 1.688; H -0.570 4.144 -0.367; H -1.140 2.683 -1.206; O 1.280 -1.394 -0.754; O -0.998 -1.548 0.880; O -1.453 -0.048 -1.784; H 1.824 -1.043 -1.480; H 0.854 -2.193 -1.107; H -1.557 -1.242 1.615; H -0.431 -2.243 1.256; H -1.234 0.642 -2.430; H -1.407 -0.877 -2.286", "forms_compared_with_outer_waters": {"about": "Each is from its own search, and as DFT left it. Their free energies are by ωB97M-V and the learned potential's vibrations, and are unsure by about 10 kJ/mol. ", "forms": [{"form": "[Cu(C₃H₂O₄)(H₂O)₃]", "spin": "doublet", "shape": "square pyramidal", "donors": {"carboxyl O of C₃H₂O₄": 2, "H₂O": 3}, "free_energy_kJ_per_mol": 0}, {"form": "[Cu(C₃H₂O₄)(H₂O)₄]", "spin": "doublet", "shape": "octahedral", "donors": {"carboxyl O of C₃H₂O₄": 2, "H₂O": 4}, "free_energy_kJ_per_mol": 10}]}, "its_clusters_with_outer_waters": [{"hydrogen_bonds_given_to_the_outer_waters": 6, "hydrogen_bonds_taken_from_them": 6, "ωB97M-V_charge_on_them_e": 0.05, "B3LYP-D4_bonds_to_the_centre_Å": {"carboxyl O of C₃H₂O₄": [1.947, 1.969], "H₂O": [2.004, 2.019, 2.298]}, "ωB97M-V_chemical_potential_less_that_with_no_outer_waters_kJ_per_mol": -34.1}], "the_first_cluster's_B3LYP-D4_atoms_Å": "Cu 0.000 0.000 0.000; O 1.586 1.077 -0.449; C 1.671 2.352 -0.373; O 2.708 2.959 -0.715; C 0.467 3.149 0.100; C -0.294 2.571 1.283; O -0.560 1.324 1.314; O -0.678 3.343 2.191; H 0.761 4.181 0.309; H -0.242 3.167 -0.748; O 0.786 -1.510 -1.058; O -1.295 -1.307 0.832; O -1.356 0.761 -1.692; H 1.458 -1.181 -1.710; H 0.104 -1.975 -1.608; H -1.728 -0.974 1.671; H -0.815 -2.152 1.079; H -2.134 0.172 -1.650; H -0.910 0.511 -2.538; O -2.176 1.981 4.051; H -1.616 2.486 3.408; H -1.664 1.969 4.874; O -3.086 -1.446 -1.226; H -2.591 -1.500 -0.374; H -3.998 -1.713 -1.036; O 2.322 -1.998 2.207; H 2.824 -1.527 1.494; H 2.995 -2.460 2.729; O 0.118 -3.432 1.546; H 0.310 -4.000 0.784; H 0.975 -2.975 1.753; O 4.146 1.443 -2.497; H 4.282 2.009 -3.271; H 3.680 2.014 -1.837; O -0.134 6.049 2.223; H -0.716 6.404 2.910; H -0.330 5.083 2.205; O -1.101 -2.557 -2.706; H -1.942 -2.300 -2.255; H -1.171 -3.503 -2.901; O -2.576 -0.543 3.046; H -2.412 -1.161 3.774; H -2.395 0.357 3.422; O 3.661 -0.599 0.262; H 2.989 0.045 -0.059; H 3.837 -1.164 -0.505; O -0.135 -0.223 -3.985; H -0.490 -1.105 -3.748; H 0.813 -0.283 -3.732; O 2.466 -0.627 -3.002; H 3.089 0.130 -2.836; H 2.981 -1.297 -3.475; O 3.057 5.679 -0.352; H 3.928 5.867 -0.732; H 2.929 4.712 -0.489"}, {"species": "[Cu(C₃H₂O₄)(H₂O)₂]⁻", "spin": "singlet", "coordination_number": 3, "shape": "T-shaped", "opposite_each_other": ["H₂O and carboxyl O of C₃H₂O₄"], "bonds_to_the_centre": [{"donor": "carboxyl O of C₃H₂O₄", "B3LYP-D4_lengths_Å": [1.919], "ωB97M-V_bond_orders": [0.23]}, {"donor": "H₂O", "B3LYP-D4_lengths_Å": [1.963, 2.362], "ωB97M-V_bond_orders": [0.17, 0.06]}], "ωB97M-V_charges_e": {"Cu": 0.71, "C₃H₂O₄": -1.76, "H₂O, on average": 0.02}, "most_positive_proton": {"on": "O", "ωB97M-V_charge_e": 0.441, "B3LYP-D4_bond_length_Å": 0.972}, "ωB97M-V_levels_eV": {"highest filled": -8.464, "lowest empty": 0.632}, "ωB97M-V_dipole_D": 21.09, "ωB97M-V_SMD_solvation_energy_kJ_per_mol": -389.3, "B3LYP-D4_zero_point_energy_kJ_per_mol": 267.8, "symmetry_number": 1, "searched": {"relaxations by the learned potential": 660, "constitutions ranked by DFT": 45, "forms that DFT began to relax": 13}, "other_forms": [{"form": "[Cu(C₃H₂O₄)(H₂O)]⁻", "spin": "singlet", "shape": "T-shaped", "donors": {"carboxyl O of C₃H₂O₄": 2, "H₂O": 1}, "free_energy_above_it_with_no_outer_waters_kJ_per_mol": {"ωB97M-V": -11.7, "PBE0-D3(BJ)": -12.1, "r²SCAN-D4": -9.0, "LC-ωPBE-D3(BJ)": -16.1}}, {"form": "[Cu(C₃H₃O₄)(OH)]⁻", "spin": "singlet", "shape": "linear", "donors": {"carboxyl O of C₃H₃O₄": 1, "OH": 1}, "the_ligands'_movable_protons_are_on": {"carboxyl O": 1}, "free_energy_above_it_with_no_outer_waters_kJ_per_mol": {"ωB97M-V": 0.4, "PBE0-D3(BJ)": -7.8, "r²SCAN-D4": -8.8, "LC-ωPBE-D3(BJ)": -8.4}}], "B3LYP-D4_harmonic_wavenumbers_cm⁻¹": "18 49 62 64 73 94 108 127 140 183 214 267 278 393 417 442 482 503 591 609 614 705 784 814 921 968 977 1171 1265 1354 1411 1436 1565 1586 1591 1611 3070 3130 3302 3746 3815 3817", "B3LYP-D4_atoms_Å": "Cu 0.000 0.000 0.000; O -1.249 -2.190 -3.128; C -0.327 -2.144 -3.995; O -0.223 -2.932 -4.969; C 0.759 -1.052 -3.879; C 0.518 -0.119 -2.709; O -0.124 0.938 -2.873; O 0.968 -0.522 -1.572; H 0.773 -0.490 -4.824; H 1.727 -1.564 -3.771; O -0.648 0.660 1.732; O -1.976 -1.038 -0.775; H 0.018 0.765 2.431; H -1.362 0.130 2.126; H -1.681 -1.444 -1.632; H -2.243 -1.785 -0.219", "forms_compared_with_outer_waters": {"about": "Each is from its own search, and as DFT left it. Their free energies are by ωB97M-V and the learned potential's vibrations, and are unsure by about 10 kJ/mol. ", "forms": [{"form": "[Cu(C₃H₂O₄)(H₂O)₂]⁻", "spin": "singlet", "shape": "T-shaped", "donors": {"carboxyl O of C₃H₂O₄": 1, "H₂O": 2}, "free_energy_kJ_per_mol": 0}, {"form": "[Cu(C₃H₂O₄)(H₂O)₃]⁻", "spin": "singlet", "shape": "tetrahedral", "donors": {"carboxyl O of C₃H₂O₄": 1, "H₂O": 3}, "free_energy_kJ_per_mol": 6}, {"form": "[Cu(C₃H₂O₄)(H₂O)]⁻", "spin": "singlet", "shape": "T-shaped", "donors": {"carboxyl O of C₃H₂O₄": 2, "H₂O": 1}, "free_energy_kJ_per_mol": 10}]}, "its_clusters_with_outer_waters": [{"hydrogen_bonds_given_to_the_outer_waters": 2, "hydrogen_bonds_taken_from_them": 8, "ωB97M-V_charge_on_them_e": -0.33, "B3LYP-D4_bonds_to_the_centre_Å": {"carboxyl O of C₃H₂O₄": [1.922], "H₂O": [1.938, 2.42]}, "ωB97M-V_chemical_potential_less_that_with_no_outer_waters_kJ_per_mol": -32.1}], "the_first_cluster's_B3LYP-D4_atoms_Å": "Cu 0.000 0.000 0.000; O -0.790 -1.997 -3.453; C 0.019 -1.541 -4.301; O 0.364 -2.156 -5.354; C 0.645 -0.159 -4.090; C 0.235 0.468 -2.775; O -0.664 1.337 -2.752; O 0.835 0.027 -1.731; H 0.341 0.478 -4.933; H 1.738 -0.278 -4.131; O -0.541 0.195 1.850; O -1.555 -1.635 -0.874; H -0.850 1.135 1.971; H -1.333 -0.372 2.065; H -1.234 -1.782 -1.798; H -1.630 -2.513 -0.471; O -3.788 -0.067 -1.191; H -3.718 0.222 -2.135; H -3.029 -0.683 -1.059; O -3.611 -1.107 -5.682; H -3.358 -1.990 -5.309; H -3.007 -0.973 -6.429; O 2.114 -1.125 -7.198; H 2.914 -1.662 -7.092; H 1.491 -1.472 -6.514; O 2.478 -2.175 -1.795; H 1.911 -1.366 -1.805; H 3.316 -1.886 -1.404; O -1.397 2.734 1.816; H -1.741 2.631 0.889; H -2.176 2.924 2.360; O -2.263 2.304 -0.712; H -1.576 2.031 -1.364; H -2.882 1.543 -0.724; O -0.860 -4.408 -6.283; H -0.392 -3.599 -5.952; H -0.980 -4.257 -7.232; O -2.831 -3.467 -4.520; H -2.333 -3.944 -5.219; H -2.105 -3.007 -4.032; O 2.837 -3.354 -4.312; H 2.726 -2.930 -3.431; H 2.053 -3.056 -4.808; O -4.683 0.340 1.347; H -4.478 0.258 0.385; H -5.575 -0.024 1.448; O -3.270 0.825 -3.729; H -3.323 0.134 -4.430; H -2.316 0.972 -3.558; O -2.717 -1.276 2.359; H -2.872 -1.409 3.306; H -3.474 -0.717 2.047"}], "run_times": ["a search by a learned potential (OrbMol-v2, with a cheap continuum), with single points by B3LYP-D4 in C-PCM water in PySCF, 2 runs (16 to 25 atoms): 155 to 470 s each on 16 vCPUs (AMD EPYC).", "relaxation of the likeliest forms by B3LYP-D4 in C-PCM water, in PySCF, 3 runs (22 to 25 atoms): 240 to 886 s each on 16 vCPUs (AMD EPYC).", "a search by a learned potential (OrbMol-v2, with a cheap continuum), with single points and forces by B3LYP-D4 in C-PCM water in PySCF, 4 runs (16 to 25 atoms): 178 to 843 s each on 16 vCPUs (AMD EPYC).", "a search by a learned potential (OrbMol-v2, with a cheap continuum), with single points by B3LYP-D4 in C-PCM water in PySCF (3 atoms): 18 s on 8 vCPUs (AMD EPYC).", "relaxation of the likeliest forms by B3LYP-D4 in C-PCM water, in PySCF (3 atoms): 17 s on 4 vCPUs (AMD EPYC).", "vibrations by B3LYP-D4 in C-PCM water, in PySCF, 2 runs (2 to 3 atoms): 5 to 7 s each on 4 vCPUs (AMD EPYC).", "def2-TZVPD single points in PySCF, in four functionals in SMD water, and in ωB97M-V also in C-PCM and a vacuum, 11 runs (2 to 22 atoms): 5 to 1,126 s each on 4 vCPUs (AMD EPYC).", "def2-TZVPD single points in PySCF, in four functionals in SMD water, and in ωB97M-V also in C-PCM and a vacuum (25 atoms): 802 s on 8 vCPUs (AMD EPYC).", "vibrations by B3LYP-D4 in C-PCM water, in PySCF, 6 runs (13 to 22 atoms): 126 to 857 s each on 16 vCPUs (AMD EPYC).", "a search of outer waters by a learned potential (OrbMol-v2, with a cheap continuum), 5 runs (49 to 58 atoms): 530 to 1,331 s each on 32 vCPUs (AMD EPYC, Intel Xeon).", "relaxation with outer waters by B3LYP-D4 in C-PCM water, in PySCF, 2 runs (55 to 58 atoms): 1,336 to 2,025 s each on 32 vCPUs (AMD EPYC, Intel Xeon).", "def2-TZVPD single points in PySCF, in three functionals in SMD water, 4 runs (52 to 58 atoms): 703 to 1,619 s each on 32 vCPUs (AMD EPYC).", "vibrations with outer waters by B3LYP-D4 in C-PCM water, in PySCF, 6 runs (52 to 55 atoms): 1,768 to 2,427 s each on 32 vCPUs (AMD EPYC, Intel Xeon).", "relaxation of the likeliest forms by B3LYP-D4 in C-PCM water, in PySCF, 2 runs (16 to 19 atoms): 373 to 399 s each on 8 vCPUs (AMD EPYC, Intel Xeon).", "a search for forms with more bound waters by a learned potential (OrbMol-v2, with a cheap continuum), with single points by B3LYP-D4 in C-PCM water in PySCF (19 atoms): 79 s on 8 vCPUs (AMD EPYC).", "relaxation with outer waters by B3LYP-D4 in C-PCM water, in PySCF, 3 runs (49 to 55 atoms): 611 to 1,448 s each on 16 vCPUs (AMD EPYC, Intel Xeon).", "def2-TZVPD single points in PySCF, in three functionals in SMD water (49 atoms): 1,421 s on 16 vCPUs (AMD EPYC).", "relaxation by B3LYP-D4 in C-PCM water, in PySCF (2 atoms): 17 s on 4 vCPUs (AMD EPYC)."]}